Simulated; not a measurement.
{"formula": "Li5SbS4", "space_group": "Immm", "property": "electric field gradients and quadrupole couplings", "method": {"name": "r²SCAN", "program": "dft", "known_error": "In our tests on 74 crystals, 83 quadrupole couplings of various elements lay typically 10% from the measured ones, and within 25% four times in five, though small ones can be far off."}, "notes": ["The gradients are for atoms at rest. Vzz is the tensor's principal value of largest size. A coupling is the size of eQVzz/h, for the isotope's tabulated quadrupole moment Q (Stone, IAEA, INDC(NDS)-0833, 2021). A site's number counts its element's sites in the structure's order.", "Spin–orbit coupling is left out, which can move the gradients at and beside Sb. In our tests it moved some heavy elements' by next to nothing, and Bi's in Bi₂Se₃ by over half.", "The remaining notes are on the crystal's structure and ground state.", "The gap in r²SCAN is typically 20 to 30% too narrow, by our tests."], "caution": "Some of these results are doubtful; see the notes after them.", "values": {"sites": {"Li1": {"Vzz_1e21_V_per_m2": 0.23, "asymmetry": 0.35, "isotope": "7Li", "quadrupole_coupling_size_MHz": 0.221, "highest_NQR_line_MHz": 0.113}, "Li2": {"Vzz_1e21_V_per_m2": -0.036, "asymmetry": 0.81, "isotope": "7Li", "quadrupole_coupling_size_MHz": 0.034, "highest_NQR_line_MHz": 0.019}, "Sb": {"Vzz_1e21_V_per_m2": 2.87, "asymmetry": 0.98, "isotope": "121Sb", "quadrupole_coupling_size_MHz": 37.7, "highest_NQR_line_MHz": 10.0}, "S1": {"Vzz_1e21_V_per_m2": -6.01, "asymmetry": 0.19, "isotope": "33S", "quadrupole_coupling_size_MHz": 10.1, "highest_NQR_line_MHz": 5.07}, "S2": {"Vzz_1e21_V_per_m2": 5.49, "asymmetry": 0.47, "isotope": "33S", "quadrupole_coupling_size_MHz": 9.21, "highest_NQR_line_MHz": 4.77}}}, "structure": {"cell": {"a": 3.896, "b": 7.14, "c": 13.35}, "sites": [["Li", "2a", 0, 0, 0], ["Li", "8l", 0, 0.2095, 0.3216], ["Sb", "2d", 0.5, 0, 0.5], ["S", "4h", 0, 0.2686, 0.5], ["S", "4j", 0.5, 0, 0.2886]], "relaxed_in": "r²SCAN", "starting_structure": "a calculated one from the Alexandria database"}, "ground_state": {"method": "r²SCAN", "program": "dft", "energy_above_hull_meV_per_atom": 78, "magnetic_order": "none"}, "notes_on_the_results": {"notes": ["By Löwdin's projections, Sb's p orbital along the axis of Vzz holds 0.77 electrons, and the two across it 0.76 each on average. These counts move charge from anions to cations, so they compare only between sites with like neighbours, and to about 0.03 electron. In our tests an imbalance of under 0.2 electron followed the gradient poorly.", "Where the asymmetry is near 1, Vzz's sign and axis say little.", "The remaining notes are on the crystal's structure and ground state.", "Another structure of this formula, one from the Materials Project in space group Cmc2_1, lies 21 meV per atom below the crystal."]}, "run_times": {"this_property": ["r²SCAN single point with electric field gradients (10 atoms, 240 k-points): 10 s on 4 vCPUs (Intel Xeon).", "r²SCAN single point (10 atoms, 240 k-points): 19 s on 4 vCPUs (Intel Xeon).", "Together these used 1.9 vCPU-minutes."]}}